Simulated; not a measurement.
{"formula": "C6H18N8O6S2", "space_group": "P-1", "property": "orbital make-up of the electronic states", "method": {"name": "r²SCAN+rVV10, with Löwdin's projections of the states", "program": "our DFT code", "known_error": "In our tests on 61 crystals, our DFT code and VASP agreed within 0.05 eV on a centre and 1 point on a share nine times in ten, but another choice of orbitals often changes a share by 10 to 60% of itself, and typically moves a centre by 0.1 eV, or by 0.3 for an early metal's d and 0.7 for a metal's p."}, "notes": ["Our DFT code projects the states on free atoms' orbitals, made orthogonal by Löwdin's method, and our own script averages over energy, so counts and shares are approximate.", "A shell's centre is the mean energy of the middle 80% of its filled states, over all its element's atoms, and its marks are the means around their 10% and 90% points. Its count includes its share of the bonds, so a formally empty shell has one too.", "Energies are from the valence-band top, and states are counted down to −12 eV. A shell may have gaps between its marks, so its centre is a mean and needn't be a level. Weight in a distant band can pull a mark far out, and the centre too.", "The shares of the highest filled and the lowest empty state are means over any states that are degenerate with them. Those within 0.3 eV can differ, since a flatter band nearby can outweigh that state.", "The rest of the states lies in shells that aren't named, such as most elements' outer s, or in no orbital, as between the atoms.", "The remaining notes are on the crystal's structure and ground state.", "In a crystal of molecules, the gap in r²SCAN+rVV10 was typically 35 to 45% narrower than by G₀W₀ in our tests."], "caution": "Some of these results are doubtful; see the notes after them.", "values": {"filled_shells": {"C 2p": {"electrons_per_atom": 1.8, "centre_eV": -6.34, "lower_mark_eV": -10.1, "upper_mark_eV": -3.6}, "H 1s": {"electrons_per_atom": 0.4, "centre_eV": -7.85, "lower_mark_eV": -10.0, "upper_mark_eV": -5.5}, "O 2p": {"electrons_per_atom": 4.8, "centre_eV": -3.64, "lower_mark_eV": -7.6, "upper_mark_eV": -1.0}, "N 2p": {"electrons_per_atom": 3.8, "centre_eV": -5.63, "lower_mark_eV": -9.7, "upper_mark_eV": -1.2}, "S 3p": {"electrons_per_atom": 4.4, "centre_eV": -1.02, "lower_mark_eV": -4.5, "upper_mark_eV": 0.0}}, "shares_within_0.3_eV_of_the_valence_band_top_percent": {"S 3p": 79, "N 2p": 13, "O 2p": 3, "C 2p": 2, "H 1s": 1, "the rest": 2}, "shares_within_0.3_eV_of_the_conduction_band_bottom_percent": {"C 2p": 48, "O 2p": 29, "N 2p": 12, "S 3p": 4, "H 1s": 2, "the rest": 6}, "shares_of_the_highest_filled_state_percent": {"S 3p": 83, "N 2p": 8, "O 2p": 5, "H 1s": 1, "C 2p": 1, "the rest": 3}, "shares_of_the_lowest_empty_state_percent": {"C 2p": 48, "O 2p": 26, "N 2p": 12, "S 3p": 4, "H 1s": 3, "the rest": 7}}, "structure": {"cell": {"a": 6.879, "b": 7.111, "c": 7.816, "alpha": 112.18, "beta": 90.66, "gamma": 91.78}, "sites": [["C", "2i", 0.0625, 0.4475, 0.0519], ["C", "2i", 0.2081, 0.0979, 0.4413], ["C", "2i", 0.2826, 0.9162, 0.6508], ["H", "2i", 0.1036, 0.3794, 0.5843], ["H", "2i", 0.1155, 0.3095, 0.3436], ["H", "2i", 0.1981, 0.2016, 0.7251], ["H", "2i", 0.2391, 0.0741, 0.9234], ["H", "2i", 0.3243, 0.8258, 0.8614], ["H", "2i", 0.3473, 0.7286, 0.3917], ["H", "2i", 0.3868, 0.6383, 0.5733], ["H", "2i", 0.363, 0.5074, 0.8597], ["H", "2i", 0.426, 0.3991, 0.123], ["O", "2i", 0.0036, 0.4455, 0.2008], ["O", "2i", 0.2178, 0.3695, 0.9739], ["O", "2i", 0.4525, 0.5759, 0.8037], ["N", "2i", 0.1458, 0.2791, 0.4587], ["N", "2i", 0.2287, 0.0774, 0.6091], ["N", "2i", 0.271, 0.9383, 0.8256], ["N", "2i", 0.3413, 0.7449, 0.5266], ["S", "2i", 0.2544, 0.9176, 0.2351]], "relaxed_in": "r²SCAN+rVV10", "starting_structure": "a measured one from the Crystallography Open Database"}, "ground_state": {"method": "r²SCAN+rVV10", "program": "our DFT code", "energy_above_hull_meV_per_atom": 60, "magnetic_order": "none"}, "notes_on_the_results": {"notes": ["What a shell has below the lowest energy that is counted, as in the 2s bands of N, O and F, is left out, so its count can be short. That limit may run through a band here, so the marks and centres of C 2p and H 1s may depend on it."]}, "run_times": {"this_property": ["Our DFT code, r²SCAN+rVV10 single point with density of states (40 atoms, 4×4×4 k-mesh, 576-point k-mesh for the density of states): 91 s on 16 vCPUs (Intel Xeon)."]}}